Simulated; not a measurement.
{"formula": "KRh2In9", "space_group": "P6/mmm", "property": "relaxed structure and formation energy", "method": {"name": "r²SCAN", "program": "dft", "known_error": "On alloys and other crystals with few anions or none in our tests, it missed measured formation enthalpies by 0.05 eV per atom and volumes by 1.5% on average."}, "notes": ["A learned potential took the relaxation's first steps, and DFT finished it. No distortion of lower symmetry was looked for, except any that an order of spins or orbitals brings, so the crystal may be unstable against one.", "The hull is built from a list of measured and predicted phases of these elements, in the same method. Most of those were relaxed by a learned potential and then loosely by DFT, which in a few left the potential's cell as it was.", "In our tests the cohesive energies of 22 transition metals missed by 0.4 eV per atom on average, and a compound carries its elements' errors in proportion.", "The states at the Fermi level are averaged over about 0.1 eV.", "A label such as In1 counts that element's sites, in the structure's order.", "The formation energy is relative to bcc K, fcc Rh and tetragonal In.", "Our list of phases has no other structure of this formula, so none was compared."], "structure": {"cell": {"a": 8.946, "c": 4.254}, "sites": [["K", "1a", 0, 0, 0], ["Rh", "2c", "1/3", "2/3", 0], ["In", "3f", 0.5, 0, 0], ["In", "6m", 0.2073, 0.4146, 0.5]], "relaxed_in": "r²SCAN", "before_relaxation": {"source": "a calculated one, made by putting other elements into a structure from the Materials Project or the Crystallography Open Database and relaxing it with the learned potential PET-OMat", "space_group": "P6/mmm", "cell": {"a": 9.027, "c": 4.372}, "sites": [["K", "1a", 0, 0, 0], ["Rh", "2c", "1/3", "2/3", 0], ["In", "3f", 0.5, 0, 0], ["In", "6m", 0.2089, 0.4178, 0.5]]}}, "values": {"formation_energy_eV_per_atom": -0.374, "energy_above_hull_meV_per_atom": 0, "cohesive_energy_eV_per_atom": 3.15, "band_gap_eV": 0.0, "states_at_fermi_level_per_eV_per_atom": 0.17, "unenhanced_sommerfeld_coefficient_mJ_per_K2_per_mol_of_atoms": 0.39, "density_g_per_cm3": 7.2, "volume_Å3_per_atom": 24.57, "magnetic_order": "none", "dimensions_of_bonding": 3, "is_polar": false, "nearest_neighbours_Å": {"Rh–In": 2.58, "K–In": 3.85}, "neighbours": {"K": "12 In at 3.85 Å and 2 K at 4.25 Å", "Rh": "9 In (3 at 2.58 and 6 at 2.89 Å) [tricapped trigonal prism]", "In1": "2 Rh at 2.58 Å (180° apart) and 8 In at 3.16 Å", "In2": "2 Rh at 2.89 Å, 8 In (4 at 3.16, 2 at 3.21 and 2 at 3.38 Å) and 2 K at 3.85 Å"}, "lowest_mixture_of_other_formulas": [{"formula": "KRh2In8", "space_group": "Pbam", "share_of_atoms": 0.458, "formation_energy_eV_per_atom": -0.373, "structure_is_by_analogy": true}, {"formula": "RhIn3", "space_group": "P4_2/mnm", "share_of_atoms": 0.333, "formation_energy_eV_per_atom": -0.392, "structure_is_from": "the Materials Project"}, {"formula": "KIn4", "space_group": "I4/mmm", "share_of_atoms": 0.208, "formation_energy_eV_per_atom": -0.25, "structure_is_from": "the Materials Project"}], "energy_above_that_mixture_meV_per_atom": -20}, "notes_on_the_results": {"notes": ["The relaxed crystal is itself among the listed phases, one built by analogy with a form of KCo₂In₉.", "No moments survive from a start with parallel spins."]}, "run_times": {"relaxation_and_ground_state": ["The learned potential PET-MAD, first guess at the structure, which DFT may not use (12 atoms): 17 s on 4 vCPUs (AMD EPYC).", "r²SCAN single point, 4 runs (12 atoms): from 6 s (128 k-points, light settings) to 41 s (54 k-points, spin-polarised) on 4 vCPUs, summing to 96 s.", "r²SCAN relaxation (12 atoms, 225 k-points, 4 steps): 14 s on 16 vCPUs (AMD EPYC).", "r²SCAN single point with band energies (12 atoms, 225 k-points, bands at 98 k-points): 9 s on 16 vCPUs (AMD EPYC).", "Together these used 14 vCPU-minutes."]}}